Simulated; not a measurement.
{"formula": "Y4CuS3", "space_group": "Cmmm", "property": "orbital make-up of the electronic states", "method": {"name": "r²SCAN, with Löwdin's projections of the states", "program": "our DFT code", "known_error": "In our tests on 61 crystals, our DFT code and VASP agreed within 0.05 eV on a centre and 1 point on a share nine times in ten, but another choice of orbitals often changes a share by 10 to 60% of itself, and typically moves a centre by 0.1 eV, or by 0.3 for an early metal's d and 0.7 for a metal's p."}, "notes": ["Our DFT code projects the states on free atoms' orbitals, made orthogonal by Löwdin's method, and our own script averages over energy, so counts and shares are approximate.", "A shell's centre is the mean energy of the middle 80% of its filled states, over all its element's atoms, and its marks are the means around their 10% and 90% points. Its count includes its share of the bonds, so a formally empty shell has one too.", "Energies are from the Fermi level, and states are counted down to −12 eV, or −17 for Y 4d and S 3p. A shell may have gaps between its marks, so its centre is a mean and needn't be a level. Weight in a distant band can pull a mark far out, and the centre too.", "Densities of states are of both spins, and are converged to about 5%, except beside narrow peaks and in dips. Those at the Fermi level are averaged over about 0.1 eV, so beside a steep edge they take in its tail.", "The rest of the states lies in shells that aren't named, such as most elements' outer s, or in no orbital, as between the atoms. Most metals' empty p shells aren't projected on, so their neighbours' counts and shares take in part of that weight.", "The d shell of Y is wide enough to take in part of the neighbours' states, so its weight in the filled states and at the Fermi level can be too high."], "values": {"filled_shells": {"Y 4d": {"electrons_per_atom": 2.2, "centre_eV": null, "lower_mark_eV": null, "upper_mark_eV": -0.3}, "Cu 3d": {"electrons_per_atom": 9.7, "centre_eV": -3.37, "lower_mark_eV": -3.6, "upper_mark_eV": -3.2}, "S 3p": {"electrons_per_atom": 4.7, "centre_eV": -5.07, "lower_mark_eV": -6.1, "upper_mark_eV": -4.1}}, "states_at_the_fermi_level_per_eV_per_atom": 0.63, "mean_states_per_eV_per_atom_in_ranges_from_the_fermi_level": {"−1.5 to 0 eV": 0.42, "−0.3 to 0 eV": 0.56, "0 to 0.3 eV": 0.42, "0 to 1.5 eV": 0.46}, "shares_at_the_fermi_level_percent": {"Y 4d": 75, "S 3p": 6, "Cu 3d": 2, "the rest": 16}, "states_at_the_fermi_level_per_eV_per_atom_of_its_element": {"Y 4d": 0.95, "Cu 3d": 0.086, "S 3p": 0.11}}, "structure": {"cell": {"a": 7.981, "b": 11.202, "c": 3.881}, "sites": [["Y", "4g", 0.2535, 0, 0], ["Y", "4j", 0, 0.2513, 0.5], ["Cu", "2c", 0.5, 0, 0.5], ["S", "2d", 0, 0, 0.5], ["S", "4e", 0.25, 0.25, 0]], "relaxed_in": "r²SCAN", "starting_structure": "a calculated one from the Alexandria database"}, "ground_state": {"method": "r²SCAN", "program": "our DFT code", "energy_above_hull_meV_per_atom": 35, "magnetic_order": "none"}, "notes_on_the_results": {"notes": ["Part of Y 4d lies far down, among the s bands, which pull its lower mark down to −9.1 eV, and can pull its centre too, which comes out at −2.98 eV, so neither is given as a value.", "Within 1.5 eV of the Fermi level the density of states, per eV and atom and averaged over about 0.1 eV, is highest (0.66) at −0.80 eV. It stays above half of that from −1.03 to +0.23 eV. Unaveraged, it is under 0.002, as in a gap or a very light band, from about −2.82 to −1.32 eV."]}, "run_times": {"this_property": ["Our DFT code, r²SCAN single point with density of states (8 atoms, 324 k-points, 1,700-point k-mesh for the density of states): 16 s on 16 vCPUs (AMD EPYC)."]}}